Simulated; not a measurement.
{"formula": "P", "space_group": "P-1", "property": "electric field gradients and quadrupole couplings", "method": {"name": "r²SCAN+rVV10", "program": "dft", "known_error": "In our tests on 74 crystals, 83 quadrupole couplings of various elements lay typically 10% from the measured ones, and within 25% four times in five, though small ones can be far off."}, "notes": ["The gradients are for atoms at rest. Vzz is the tensor's principal value of largest size. A site's number counts its element's sites in the structure's order.", "The remaining notes are on the crystal's structure and ground state.", "The gap in r²SCAN+rVV10 is typically 20 to 30% too narrow, by our tests."], "values": {"sites": {"P1": {"Vzz_1e21_V_per_m2": -9.86, "asymmetry": 0.26, "Vzz_axis": "at 65° to its shortest bond (to P)"}, "P2": {"Vzz_1e21_V_per_m2": -8.39, "asymmetry": 0.1, "Vzz_axis": "at 63° to its shortest bond (to P)"}, "P3": {"Vzz_1e21_V_per_m2": -9.16, "asymmetry": 0.23, "Vzz_axis": "at 60° to its shortest bond (to P)"}, "P4": {"Vzz_1e21_V_per_m2": -9.07, "asymmetry": 0.33, "Vzz_axis": "at 60° to its shortest bond (to P)"}, "P5": {"Vzz_1e21_V_per_m2": -9.37, "asymmetry": 0.27, "Vzz_axis": "at 65° to its shortest bond (to P)"}, "P6": {"Vzz_1e21_V_per_m2": -8.55, "asymmetry": 0.35, "Vzz_axis": "at 59° to its shortest bond (to P)"}, "P7": {"Vzz_1e21_V_per_m2": -9.35, "asymmetry": 0.31, "Vzz_axis": "at 67° to its shortest bond (to P)"}, "P8": {"Vzz_1e21_V_per_m2": -9.56, "asymmetry": 0.28, "Vzz_axis": "at 67° to its shortest bond (to P)"}, "P9": {"Vzz_1e21_V_per_m2": -9.96, "asymmetry": 0.23, "Vzz_axis": "at 67° to its shortest bond (to P)"}, "P10": {"Vzz_1e21_V_per_m2": -9.33, "asymmetry": 0.23, "Vzz_axis": "at 65° to its shortest bond (to P)"}, "P11": {"Vzz_1e21_V_per_m2": -9.29, "asymmetry": 0.28, "Vzz_axis": "at 64° to its shortest bond (to P)"}, "P12": {"Vzz_1e21_V_per_m2": -9.15, "asymmetry": 0.22, "Vzz_axis": "at 60° to its shortest bond (to P)"}, "P13": {"Vzz_1e21_V_per_m2": -9.08, "asymmetry": 0.28, "Vzz_axis": "at 65° to its shortest bond (to P)"}, "P14": {"Vzz_1e21_V_per_m2": -10.2, "asymmetry": 0.05, "Vzz_axis": "at 57° to its shortest bond (to P)"}, "P15": {"Vzz_1e21_V_per_m2": -9.36, "asymmetry": 0.27, "Vzz_axis": "at 57° to its shortest bond (to P)"}, "P16": {"Vzz_1e21_V_per_m2": -9.3, "asymmetry": 0.39, "Vzz_axis": "at 65° to its shortest bond (to P)"}, "P17": {"Vzz_1e21_V_per_m2": -9.07, "asymmetry": 0.29, "Vzz_axis": "at 66° to its shortest bond (to P)"}, "P18": {"Vzz_1e21_V_per_m2": -9.79, "asymmetry": 0.2, "Vzz_axis": "at 67° to its shortest bond (to P)"}, "P19": {"Vzz_1e21_V_per_m2": -10.3, "asymmetry": 0.04, "Vzz_axis": "at 57° to its shortest bond (to P)"}, "P20": {"Vzz_1e21_V_per_m2": -9.47, "asymmetry": 0.35, "Vzz_axis": "at 66° to its shortest bond (to P)"}, "P21": {"Vzz_1e21_V_per_m2": -9.4, "asymmetry": 0.21, "Vzz_axis": "at 65° to its shortest bond (to P)"}}}, "structure": {"cell": {"a": 7.134, "b": 11.683, "c": 12.378, "alpha": 105.02, "beta": 107.14, "gamma": 96.34}, "sites": [["P", "2i", 0.0043, 0.4297, 0.3366], ["P", "2i", 0.0362, 0.9495, 0.4209], ["P", "2i", 0.0379, 0.1029, 0.3457], ["P", "2i", 0.0368, 0.4731, 0.7955], ["P", "2i", 0.0466, 0.9887, 0.8462], ["P", "2i", 0.0823, 0.4172, 0.0657], ["P", "2i", 0.1193, 0.8342, 0.9081], ["P", "2i", 0.1811, 0.27, 0.1345], ["P", "2i", 0.2306, 0.6586, 0.3328], ["P", "2i", 0.2343, 0.8273, 0.6478], ["P", "2i", 0.2421, 0.7242, 0.7733], ["P", "2i", 0.2506, 0.1858, 0.6565], ["P", "2i", 0.2574, 0.7756, 0.2233], ["P", "2i", 0.2899, 0.3689, 0.3291], ["P", "2i", 0.298, 0.2406, 0.848], ["P", "2i", 0.3635, 0.0808, 0.9055], ["P", "2i", 0.3842, 0.6705, 0.089], ["P", "2i", 0.4038, 0.4989, 0.1291], ["P", "2i", 0.4628, 0.5449, 0.3249], ["P", "2i", 0.4889, 0.9736, 0.7724], ["P", "2i", 0.4891, 0.0824, 0.65]], "relaxed_in": "r²SCAN+rVV10", "starting_structure": "a calculated one from the Materials Project"}, "ground_state": {"method": "r²SCAN+rVV10", "program": "dft", "energy_above_hull_meV_per_atom": 0, "magnetic_order": "none"}, "notes_on_the_results": {"notes": ["By Löwdin's projections, P14's p orbital along the axis of Vzz holds 1.39 electrons, and the two across it 0.95 each on average; P19's p orbital along the axis of Vzz holds 1.39 electrons, and the two across it 0.95 each on average; P9's p orbital along the axis of Vzz holds 1.41 electrons, and the two across it 0.95 each on average. These counts move charge from anions to cations, so they compare only between sites with like neighbours, and to about 0.03 electron. They can explain a change of tens of percent in a gradient, but no smaller one."]}, "run_times": {"this_property": ["r²SCAN+rVV10 single point with electric field gradients (42 atoms, 48 k-points): 39 s on 16 vCPUs (Intel Xeon).", "r²SCAN+rVV10 single point (42 atoms, 48 k-points): 47 s on 16 vCPUs (AMD EPYC).", "Together these used 23 vCPU-minutes."]}}